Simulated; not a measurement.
{"material": "CoBi₃", "family": "alloyed compounds of solder joints and wire bonds", "design": {"compound": "CoBi3", "pad_additive": "none", "pad_percent": 10, "solder_additive": "none", "solder_percent": 50}, "formula": "CoBi3", "started_from": "a structure of the plain compound from a list of calculated crystals, which a learned potential may have relaxed", "space_group_of_that_start": "Pnma", "method": "r²SCAN, at 0 K, with the cell and atoms relaxed and without spin–orbit coupling", "check_against_measurements": {"summary": "For plain compounds the change of volume passed its check against diffraction, where differences between two missed by 1.6 percentage points (root mean square, 106 crystals), or 2.1 for those of Fe and Co (19). So did an additive's effect on it in alloys without Fe or Co, missing by 0.8 in 10 series. The heat was compared with calorimetry on 52 crystals, and on 11 additions, whose effects it missed by 3.7 kJ for each mole of atoms, against a bar of 2.5, and the energy above rivals is unchecked.", "properties": {"change of volume": {"bar": "missed, with an error in an additive's effect of 1.01 percentage points in alloys with Fe or Co, the only ones that missed, against a bar of 1 and 1.7 for predicting no change", "least_change_taken_as_resolved": "2.2 percentage points"}, "heat of reaction": {"bar": "missed, with an error in a change of 11 kJ for each mole of atoms, against a bar of 8 and 27 for predicting no change", "least_change_taken_as_resolved": "11.1 kJ/mol of atoms"}}}, "warnings": "The compound is in the lowest of the ordered structures that were tried, which isn't always the one that is known, and it may form only when hot or under pressure. Most measured compounds of Cu, Ni, Fe and Co give out more heat than is calculated, so a positive heat needn't mean that one doesn't form. The rivals are the elements and a list of binary compounds, calculated in the same way, with no solid solutions or ternary compounds. Phonons aren't tested.", "volume_change_on_forming_from_the_solid_elements_percent": -11.25, "heat_of_formation_kJ_per_mole_of_atoms": 14.12, "energy_above_its_rivals_kJ_per_mole_of_atoms": 14.12, "rivals_lowest_mixture_by_shares_of_the_atoms": {"Co": 0.25, "Bi": 0.75}, "largest_move_of_an_atom_on_relaxing_angstrom": 0.18, "largest_strain_of_the_cells_shape_percent": 2.9, "passes_the_test_of_stability": true, "test_of_stability": "On relaxing, no atom moves by over 0.6 Å and the cell's shape strains by at most 12%. The crystal also lies at most 5 kJ for each mole of atoms above its rivals, or, if the compound without additives already lies above its own rivals, at most 5 kJ more than that.", "volume_cubic_angstrom_per_atom": 26.892, "density_g_per_cm3": 10.588, "structure_before_relaxing": {"cell_angstrom": [[8.8851, 0.0, 0.0], [0.0, 4.1243, 0.0], [0.0, 0.0, 11.4629]], "symbols": ["Co", "Co", "Co", "Co", "Bi", "Bi", "Bi", "Bi", "Bi", "Bi", "Bi", "Bi", "Bi", "Bi", "Bi", "Bi"], "fractional_positions": [[0.59746, 0.25, 0.98224], [0.09746, 0.25, 0.51776], [0.40254, 0.75, 0.01776], [0.90254, 0.75, 0.48224], [0.9042, 0.25, 0.3271], [0.4042, 0.25, 0.1729], [0.0958, 0.75, 0.6729], [0.5958, 0.75, 0.8271], [0.80753, 0.25, 0.61415], [0.30753, 0.25, 0.88585], [0.19247, 0.75, 0.38585], [0.69247, 0.75, 0.11415], [0.88965, 0.25, 0.91128], [0.38965, 0.25, 0.58872], [0.11035, 0.75, 0.08872], [0.61035, 0.75, 0.41128]]}, "structure_after_relaxing": {"cell_angstrom": [[8.9598, -0.0, 0.0], [0.0, 4.0381, 0.0], [0.0, 0.0, 11.8921]], "symbols": ["Co", "Co", "Co", "Co", "Bi", "Bi", "Bi", "Bi", "Bi", "Bi", "Bi", "Bi", "Bi", "Bi", "Bi", "Bi"], "fractional_positions": [[0.58754, 0.25, 0.97899], [0.08754, 0.25, 0.52101], [0.41246, 0.75, 0.02101], [0.91246, 0.75, 0.47899], [0.91053, 0.25, 0.32986], [0.41053, 0.25, 0.17014], [0.08947, 0.75, 0.67014], [0.58947, 0.75, 0.82986], [0.80182, 0.25, 0.60082], [0.30182, 0.25, 0.89918], [0.19818, 0.75, 0.39918], [0.69818, 0.75, 0.10082], [0.8694, 0.25, 0.90895], [0.3694, 0.25, 0.59105], [0.1306, 0.75, 0.09105], [0.6306, 0.75, 0.40895]]}, "unused_percentage": "Where the design's additive is \"none\", nothing is added, and the percentage beside it has no effect.", "run_times": ["r²SCAN relaxation of the cell, 2 runs (16 atoms): 796 to 3,134 s each on 16 vCPUs (AMD EPYC, Intel Xeon).", "r²SCAN bands in the DFT code (16 atoms): 29 s on 16 vCPUs (AMD EPYC)."]}